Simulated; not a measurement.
{"formula": "YbTe", "space_group": "Fm-3m", "property": "a calculation that gave no result", "of": "the electronic and static permittivities, Born charges and optical vibrations at Γ", "method": {"name": "the dielectric response, starting from the crystal as relaxed in HSE06+D3", "program": "our DFT code", "in_general": "Perturbation theory gives the electronic permittivity and, except in most magnets, the Born charges. Where it can't take the ground state's functional, another stands in. Harmonic vibrations give the ions' part. Against measurements, r²SCAN's electronic permittivity was typically 5% off (HSE06's 2%), at worst 31% high or 66% low, and the top frequency 3%. Across 120 crystals, r²SCAN's static permittivity was typically 4% off below 20, and 21% above. Our DFT code gives the electrons' response and force constants. A repeat uses VASP. Our own scripts take slopes where runs give only forces or Berry phases, impose symmetry and sum rules, find the modes, and apply Gonze and Lee's formulas."}, "notes": ["Its times may leave out other runs that it had begun."], "structure": {"cell": {"a": 6.242}, "sites": [["Yb", "4a", 0, 0, 0], ["Te", "4b", 0.5, 0.5, 0.5]], "relaxed_in": "HSE06+D3", "starting_structure": "a measured one from the Crystallography Open Database"}, "notes_on_the_results": {"notes": ["The electrons, or their response, did not reach self-consistency."]}, "run_times": {"this_calculation": ["Our DFT code, HSE06 single point (2 atoms, 5×5×5 k-mesh): 13 s on 16 vCPUs (Intel Xeon).", "Our DFT code, HSE06 DFPT permittivity and Born charges with their ground state, with its SCF unconverged, 2 runs (2 atoms, 5×5×5 k-mesh): 3 to 6 s each on 16 vCPUs (Intel Xeon).", "Together these used 5.9 vCPU-minutes."]}}